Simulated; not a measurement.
{"formula": "ZnFeVO4", "space_group": "C2/m", "property": "orbital make-up of the electronic states", "method": {"name": "r²SCAN+U (U = 2.5 eV on Fe and 1 eV on V), with Löwdin's projections of the states", "program": "our DFT code", "known_error": "In our tests on eleven compounds of Cr to Ni, VASP's U, which acts on other orbitals than our DFT code's, gave the d states 1 to 9 points more of the valence edge, in one made the lowest empty state another band's, and moved the d states' centre up by up to 0.4 eV and the anion's p down by up to 0.6 in the five where those were compared, while another choice of orbitals often changes a share by 10 to 60% of itself."}, "notes": ["Our DFT code projects the states on free atoms' orbitals, made orthogonal by Löwdin's method, and our own script averages over energy, so counts and shares are approximate.", "A shell's centre is the mean energy of the middle 80% of its filled states, over all its element's atoms, and its marks are the means around their 10% and 90% points. Its count includes its share of the bonds, so a formally empty shell has one too.", "What a shell has below the lowest energy that is counted, as in the 2s bands of N, O and F, is left out, so its count can be short.", "In our tests against measurement (in arXiv:1505.05245 and arXiv:2007.11150), r²SCAN put the d states of Zn and Cd 1.6 to 3.2 eV too high.", "Energies are from the valence-band top, and states are counted down to −12 eV, or −17 for Zn 3d. A shell may have gaps between its marks, so its centre is a mean and needn't be a level. Weight in a distant band can pull a mark far out, and the centre too.", "The U lowers the filled states of the shell that it acts on and raises the empty ones, so these figures depend on its size.", "The shares of the highest filled and the lowest empty state are means over any states that are degenerate with them. Those within 0.3 eV can differ, since a flatter band nearby can outweigh that state.", "The rest of the states lies in shells that aren't named, such as most elements' outer s, or in no orbital, as between the atoms. Most metals' empty p shells aren't projected on, so their neighbours' counts and shares take in part of that weight.", "The remaining notes are on the crystal's structure and ground state.", "In our tests on oxides, the gap in r²SCAN with a U missed measured ones by 0.5 eV on average, and was about as often too wide as too narrow.", "r²SCAN+U can choose the wrong magnetic order, or give one to a crystal that really has none.", "With a U, an order of the d orbitals can distort a crystal far more than it really does."], "caution": "The crystal's structure or ground state is in some doubt; see the notes after the results.", "values": {"filled_shells": {"Zn 3d": {"electrons_per_atom": 9.9, "centre_eV": -6.01, "lower_mark_eV": -7.0, "upper_mark_eV": -3.7}, "Fe 3d": {"electrons_per_atom": 5.7, "centre_eV": -6.97, "lower_mark_eV": -8.4, "upper_mark_eV": -3.1}, "V 3d": {"electrons_per_atom": 3.1, "centre_eV": -2.57, "lower_mark_eV": -6.4, "upper_mark_eV": -0.3}, "O 2p": {"electrons_per_atom": 5.2, "centre_eV": -4.52, "lower_mark_eV": -7.2, "upper_mark_eV": -2.3}}, "shares_within_0.3_eV_of_the_valence_band_top_percent": {"V 3d": 72, "O 2p": 23, "Fe 3d": 3, "Zn 3d": 1, "the rest": 2}, "shares_within_0.3_eV_of_the_conduction_band_bottom_percent": {"Fe 3d": 55, "V 3d": 36, "O 2p": 7, "the rest": 2}, "shares_of_the_highest_filled_state_percent": {"V 3d": 68, "O 2p": 29, "Zn 3d": 1, "the rest": 3}, "shares_of_the_lowest_empty_state_percent": {"Fe 3d": 52, "V 3d": 41, "O 2p": 5, "the rest": 2}, "other_spins_edge_below_the_valence_band_top_eV": 1.24, "other_spins_edge_above_the_conduction_band_bottom_eV": 1.42, "top_and_bottom_have_opposite_spins": false}, "structure": {"cell": {"a": 10.316, "b": 5.957, "c": 5.931, "beta": 124.89}, "sites": [["Zn", "4i", 0.3743, 0, 0.6227], ["Fe", "4e", 0.25, 0.25, 0], ["V", "2a", 0, 0, 0], ["V", "2c", 0, 0, 0.5], ["O", "4i", 0.2354, 0, 0.7512], ["O", "4i", 0.2422, 0, 0.2208], ["O", "8j", 0.0087, 0.2289, 0.7627]], "relaxed_in": "r²SCAN+U (U = 2.5 eV on Fe and 1 eV on V)", "starting_structure": "a calculated one from the Alexandria database"}, "ground_state": {"method": "r²SCAN+U", "program": "our DFT code", "energy_above_hull_meV_per_atom": 0, "magnetic_order": "ferrimagnetic"}, "notes_on_the_results": {"notes": ["The remaining notes are on the crystal's structure and ground state.", "The crystal's structure is within 0.1 Å of space group Imma.", "The crystal's relaxation began in space group Imma with 14 atoms in the primitive cell, and didn't keep that symmetry.", "The electrons with a U may settle in several states, and this is the lowest that a search found in this cell."]}, "run_times": {"this_property": ["Our DFT code, r²SCAN+U single point with density of states (14 atoms, 6×6×6 k-mesh, 12×12×12 k-mesh for the density of states, spin-polarised): 75 s on 16 vCPUs (AMD EPYC)."]}}